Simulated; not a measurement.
{"material": "amorphous SiO₂/largely crystalline HfO₂ with an oxide layer of 50% B and 50% Lu", "family": "dipole layers between amorphous silica and largely crystalline hafnia", "design": {"dopant": "B", "codopant": "Lu", "share": 50}, "added_cations_1e14_per_cm2": {"B": 3.63, "Lu": 3.63}, "method": "Learned potentials made this structure. NEP89 quenched the two films, and PET-MAD relaxed them, and then, with every mass set to 25 u, melted the middle of the stack at 5000 K, held it at 3200 K for 4.5 ps, cooled it to 1400 K in 9 ps and then to 100 K, and relaxed it. r²SCAN at 500 eV (PAW, Γ point, dipole correction) then relaxed it for up to 12 steps, towards 0.12 eV/Å. Atoms tagged 0 stayed where the potentials put them, and those tagged 2 moved as one body. The undoped stacks' and crystalline oxides' values were calculated beforehand in the DFT code, with the same PAW files. A threshold shift is the vacuum step of a blank, which is the same stack with a layer of HfO₂, less this stack's.", "check_against_measurements": "This method missed its check: for six elements, differences between mean shifts were 0.32 V off, where 0.25 was allowed and predicting no change gives 0.44. That supports a large change's direction, and not its size. The other quantities are unchecked. No measured shift was compared for B. No measured shift was compared for Lu.", "limits": "There is no silicon channel, gate metal or fixed charge, and the layer was put at the interface by hand. The potentials have no explicit long-range electrostatics. PET-MAD's energies favour large dipoles more than r²SCAN's do, so it probably exaggerates differences between layers. The slab's free faces can set its gap. The melt's height is fixed by an assumed volume for each oxide, which the added thickness mostly repeats.", "note": "This is one small glass. Its step scatters from glass to glass by 0.6 to 1.2 V, depending on the layer, so only the mean of many is a prediction. A state's shares are as the DFT code divides it among the atoms, and another division would give other shares.", "zero_of_the_shifts": "The blank only adds HfO₂ to HfO₂, which should shift nothing, yet its vacuum step lies 0.26 ± 0.05 V from that of the stack with no layer, for an unknown cause. So the zero of these shifts is unsure by about that much, and those from the blank were mostly more negative than the measured ones. This layer's mean shift is negative from the blank and positive from the stack with no layer, so the calculation doesn't show which way it moves a threshold.", "threshold_shift_of_all_cells_V": {"mean": -0.141, "standard_error": 0.079, "cells": 125, "mean_from_the_stack_with_no_layer": 0.133}, "r2SCAN": {"vacuum_step_hafnia_less_silica_eV": -1.396, "slab_gap_eV": 4.1, "highest_filled_state_shares": {"O": 0.94, "Si": 0.0, "Hf": 0.05, "B": 0.0, "Lu": 0.01}, "lowest_empty_state_shares": {"O": 0.4, "Si": 0.0, "Hf": 0.59, "B": 0.0, "Lu": 0.0}, "threshold_shift_V": -0.097, "largest_force_left_eV_per_angstrom": 0.055, "dopants": {"B": {"effective_coordination_number": 2.92, "oxygen_bond_angstrom": 1.368, "share_of_its_oxygens_on_Si": 0.08, "share_of_its_oxygens_on_Hf": 0.83}, "Lu": {"effective_coordination_number": 5.34, "oxygen_bond_angstrom": 2.206, "share_of_its_oxygens_on_Si": 0.24, "share_of_its_oxygens_on_Hf": 0.81}}, "Si_O_Si_bridges": 45, "oxygens_on_one_Si": 6, "O_O_bonds": 0}, "HSE06_on_that_structure": {"vacuum_step_hafnia_less_silica_eV": -1.503, "slab_gap_eV": 5.166}, "structure_from_the_learned_potentials": {"cell_angstrom": [10.5, 10.5, 29.0], "elements": "O Si Si O O Si Si O O Si O O Si O O O O O Si O O O O O O O O O Si O O Si O O O Si Si O O O Si O O O Si O O Si O O Si Si Si O Si O O O O Si O O Si Si Si O Si Si O O O O Hf Hf O Hf Hf O O O Hf Hf O O O O O O O O O O Hf O O O Hf Hf Hf O O O O O O Hf O Hf O O O O O O O O O Hf Hf Hf O O O Hf O O O Hf O O Hf Hf Hf O O Hf O O Hf O O Hf O Hf O B O Lu O Lu B Lu O B O O O O O O Lu B O O", "tags": "10001011111010010011000010101010111011110000100001011100011010100010011012111211221212221212222112122111222112121122222121111112121121222211112211111111111111111111", "positions_angstrom": [[10.222, 0.025, 10.081], [2.773, 7.508, 6.155], [5.548, 6.995, 6.96], [3.584, 1.217, 7.9], [0.609, 1.685, 14.979], [3.217, 6.475, 8.666], [10.2, 5.012, 10.705], [3.224, 5.074, 12.396], [3.139, 0.711, 10.63], [5.51, 8.539, 12.76], [8.185, 2.512, 9.346], [2.497, 7.604, 7.755], [1.178, 1.413, 13.553], [8.548, 8.969, 5.998], [0.393, 4.509, 6.734], [0.166, 9.015, 12.246], [6.854, 7.806, 7.472], [10.115, 5.268, 9.097], [3.768, 1.592, 9.492], [4.837, 7.279, 11.96], [9.142, 8.653, 8.568], [6.147, 5.694, 6.198], [2.276, 0.732, 5.768], [8.913, 0.657, 7.535], [1.01, 4.197, 11.194], [10.33, 0.14, 5.39], [0.032, 1.199, 12.415], [8.212, 4.478, 7.441], [9.993, 10.376, 11.693], [4.796, 1.503, 5.618], [8.88, 4.193, 11.227], [2.027, 4.667, 6.688], [3.03, 6.552, 10.23], [8.447, 10.136, 12.082], [5.413, 1.773, 9.79], [0.05, 9.358, 8.988], [5.277, 3.41, 9.536], [2.186, 2.62, 12.964], [6.859, 7.995, 13.418], [2.173, 7.546, 12.334], [6.69, 4.342, 6.899], [7.545, 0.778, 5.274], [4.416, 7.71, 6.003], [2.776, 3.269, 6.278], [7.205, 0.303, 11.328], [5.593, 3.934, 8.041], [2.401, 5.958, 5.72], [9.656, 5.201, 7.55], [9.346, 6.672, 6.939], [7.301, 1.905, 11.721], [8.824, 0.057, 6.003], [1.829, 4.203, 12.622], [0.779, 7.792, 11.414], [0.93, 8.287, 9.876], [1.202, 10.078, 6.095], [2.55, 5.073, 8.176], [4.798, 6.534, 8.32], [10.337, 6.478, 11.418], [3.654, 3.279, 9.722], [6.364, 1.635, 6.031], [6.354, 4.078, 10.552], [6.475, 1.238, 7.613], [7.713, 3.179, 10.766], [3.366, 1.736, 6.385], [7.773, 1.135, 8.597], [0.888, 9.844, 7.686], [3.401, 6.556, 11.785], [8.456, 7.984, 7.263], [6.737, 3.186, 5.786], [3.353, 7.047, 15.323], [7.411, 0.05, 9.747], [1.851, 8.677, 5.502], [2.751, 9.224, 18.263], [4.533, 2.248, 23.3], [7.599, 8.865, 17.015], [6.487, 7.254, 17.212], [9.447, 4.9, 17.884], [2.782, 1.1, 23.724], [7.71, 6.015, 18.192], [9.631, 6.674, 16.742], [2.78, 10.166, 22.197], [6.285, 10.164, 22.195], [8.784, 3.051, 18.307], [4.532, 3.501, 21.718], [4.7, 4.654, 18.66], [6.284, 8.791, 23.665], [9.783, 8.79, 23.676], [8.043, 8.753, 21.713], [9.788, 0.726, 20.122], [2.78, 6.352, 23.725], [6.206, 7.609, 19.382], [4.532, 0.776, 21.909], [9.78, 4.91, 22.201], [8.032, 6.029, 21.905], [6.283, 1.099, 23.723], [2.952, 7.746, 19.741], [8.123, 7.022, 19.973], [4.532, 7.499, 23.297], [2.676, 3.827, 18.308], [1.024, 8.753, 21.713], [8.035, 3.503, 21.716], [9.626, 5.531, 20.077], [2.722, 5.268, 20.039], [1.419, 7.721, 17.841], [1.031, 0.78, 21.908], [2.779, 4.912, 22.203], [4.531, 6.026, 21.91], [1.155, 1.209, 19.585], [2.781, 10.425, 20.036], [6.284, 3.541, 23.671], [1.064, 2.519, 18.038], [8.034, 0.78, 21.905], [9.805, 4.227, 16.02], [3.981, 2.18, 17.557], [1.031, 3.502, 21.721], [2.778, 8.792, 23.665], [6.282, 6.351, 23.724], [8.034, 2.246, 23.299], [6.282, 4.913, 22.2], [10.238, 6.026, 14.949], [4.533, 8.751, 21.713], [2.88, 2.437, 19.86], [0.921, 5.107, 18.332], [4.564, 0.784, 16.258], [6.003, 2.795, 19.388], [1.056, 10.304, 18.12], [6.332, 5.069, 20.17], [8.034, 7.499, 23.296], [9.697, 7.976, 19.305], [9.778, 3.539, 23.675], [1.09, 6.673, 19.548], [2.442, 8.663, 14.596], [1.029, 7.5, 23.298], [8.934, 0.218, 16.803], [9.779, 6.347, 23.725], [9.782, 10.161, 22.199], [9.782, 1.096, 23.726], [1.03, 6.027, 21.909], [4.491, 6.506, 19.673], [6.33, 0.371, 20.151], [0.637, 7.952, 15.032], [4.557, 1.2, 19.508], [2.782, 3.541, 23.676], [1.031, 2.246, 23.303], [3.039, 9.756, 16.165], [3.555, 6.332, 16.459], [0.96, 4.927, 13.755], [3.944, 0.708, 12.668], [5.878, 9.976, 11.9], [10.008, 2.115, 16.632], [5.711, 4.102, 19.38], [10.093, 8.715, 17.236], [6.553, 0.454, 16.401], [7.649, 10.248, 16.719], [4.542, 1.486, 14.47], [2.105, 0.059, 13.539], [4.417, 7.011, 17.472], [6.633, 6.645, 15.359], [4.552, 10.191, 18.174], [3.062, 5.13, 16.745], [7.951, 1.85, 19.91], [7.365, 6.998, 14.251], [4.297, 9.175, 13.603], [8.58, 6.466, 13.996]]}, "structure_after_r2SCAN": {"cell_angstrom": [10.5, 10.5, 29.0], "elements": "O Si Si O O Si Si O O Si O O Si O O O O O Si O O O O O O O O O Si O O Si O O O Si Si O O O Si O O O Si O O Si O O Si Si Si O Si O O O O Si O O Si Si Si O Si Si O O O O Hf Hf O Hf Hf O O O Hf Hf O O O O O O O O O O Hf O O O Hf Hf Hf O O O O O O Hf O Hf O O O O O O O O O Hf Hf Hf O O O Hf O O O Hf O O Hf Hf Hf O O Hf O O Hf O O Hf O Hf O B O Lu O Lu B Lu O B O O O O O O Lu B O O", "tags": "10001011111010010011000010101010111011110000100001011100011010100010011012111211221212221212222112122111222112121122222121111112121121222211112211111111111111111111", "positions_angstrom": [[10.204, 0.048, 10.049], [2.773, 7.508, 6.155], [5.548, 6.995, 6.96], [3.584, 1.217, 7.9], [0.458, 1.831, 14.897], [3.217, 6.475, 8.666], [10.176, 5.083, 10.708], [3.224, 5.174, 12.438], [3.066, 0.768, 10.621], [5.454, 8.667, 12.73], [8.173, 2.522, 9.342], [2.497, 7.604, 7.755], [1.11, 1.557, 13.503], [8.548, 8.969, 5.998], [0.393, 4.509, 6.734], [0.164, 9.095, 12.234], [6.854, 7.806, 7.472], [10.115, 5.268, 9.097], [3.735, 1.618, 9.486], [4.803, 7.387, 11.953], [9.142, 8.653, 8.568], [6.147, 5.694, 6.198], [2.276, 0.732, 5.768], [8.913, 0.657, 7.535], [1.003, 4.325, 11.222], [10.33, 0.14, 5.39], [0.012, 1.3, 12.328], [8.212, 4.478, 7.441], [9.983, 10.443, 11.662], [4.796, 1.503, 5.618], [8.865, 4.243, 11.218], [2.027, 4.667, 6.688], [3.036, 6.566, 10.229], [8.442, 10.198, 12.075], [5.382, 1.774, 9.802], [0.05, 9.358, 8.988], [5.266, 3.412, 9.53], [2.124, 2.775, 12.989], [6.792, 8.162, 13.424], [2.139, 7.611, 12.312], [6.69, 4.342, 6.899], [7.545, 0.778, 5.274], [4.416, 7.71, 6.003], [2.776, 3.269, 6.278], [7.198, 0.358, 11.32], [5.593, 3.934, 8.041], [2.401, 5.958, 5.72], [9.656, 5.201, 7.55], [9.346, 6.672, 6.939], [7.299, 1.955, 11.713], [8.824, 0.057, 6.003], [1.799, 4.359, 12.658], [0.749, 7.85, 11.412], [0.943, 8.312, 9.873], [1.202, 10.078, 6.095], [2.55, 5.073, 8.176], [4.798, 6.534, 8.32], [10.263, 6.567, 11.4], [3.643, 3.302, 9.704], [6.364, 1.635, 6.031], [6.335, 4.095, 10.54], [6.475, 1.238, 7.613], [7.71, 3.22, 10.75], [3.366, 1.736, 6.385], [7.773, 1.135, 8.597], [0.888, 9.844, 7.686], [3.381, 6.64, 11.786], [8.456, 7.984, 7.263], [6.737, 3.186, 5.786], [3.33, 7.275, 15.272], [7.406, 0.064, 9.748], [1.851, 8.677, 5.502], [2.716, 9.478, 18.239], [4.465, 2.64, 23.254], [7.538, 9.139, 16.945], [6.399, 7.566, 17.2], [9.357, 5.202, 17.861], [2.714, 1.491, 23.679], [7.645, 6.352, 18.169], [9.591, 6.931, 16.71], [2.712, 10.557, 22.151], [6.218, 10.556, 22.15], [8.712, 3.345, 18.25], [4.465, 3.892, 21.673], [4.614, 4.943, 18.614], [6.217, 9.183, 23.62], [9.715, 9.182, 23.631], [7.976, 9.144, 21.668], [9.729, 1.046, 20.071], [2.713, 6.744, 23.68], [6.119, 7.934, 19.347], [4.465, 1.168, 21.864], [9.712, 5.302, 22.156], [7.964, 6.42, 21.86], [6.216, 1.491, 23.678], [2.876, 8.05, 19.753], [8.064, 7.398, 19.925], [4.464, 7.89, 23.251], [2.591, 4.11, 18.279], [0.957, 9.144, 21.668], [7.967, 3.894, 21.671], [9.55, 5.895, 20.035], [2.654, 5.584, 19.996], [1.385, 7.968, 17.798], [0.964, 1.171, 21.862], [2.712, 5.303, 22.158], [4.464, 6.418, 21.865], [1.099, 1.474, 19.506], [2.736, 10.732, 19.983], [6.216, 3.932, 23.626], [1.019, 2.765, 17.948], [7.967, 1.171, 21.859], [9.754, 4.499, 15.994], [3.935, 2.436, 17.524], [0.964, 3.893, 21.675], [2.711, 9.183, 23.619], [6.215, 6.742, 23.678], [7.967, 2.638, 23.253], [6.215, 5.304, 22.155], [10.197, 6.257, 14.934], [4.466, 9.143, 21.668], [2.802, 2.74, 19.824], [0.826, 5.347, 18.343], [4.511, 1.032, 16.238], [5.933, 3.115, 19.376], [1.017, 10.55, 18.067], [6.231, 5.405, 20.122], [7.966, 7.89, 23.251], [9.638, 8.313, 19.234], [9.71, 3.93, 23.629], [1.02, 6.959, 19.504], [2.399, 8.884, 14.578], [0.961, 7.891, 23.252], [8.879, 0.494, 16.773], [9.712, 6.738, 23.68], [9.715, 10.552, 22.153], [9.715, 1.487, 23.68], [0.962, 6.419, 21.864], [4.412, 6.802, 19.629], [6.27, 0.696, 20.098], [0.587, 8.206, 15.025], [4.492, 1.497, 19.459], [2.715, 3.933, 23.63], [0.964, 2.637, 23.257], [3.01, 9.986, 16.127], [3.482, 6.602, 16.438], [0.929, 5.132, 13.755], [3.922, 0.858, 12.639], [5.848, 10.074, 11.864], [9.928, 2.404, 16.572], [5.622, 4.417, 19.348], [10.064, 8.986, 17.143], [6.503, 0.731, 16.359], [7.598, 10.524, 16.678], [4.494, 1.676, 14.433], [2.066, 0.231, 13.516], [4.316, 7.313, 17.452], [6.572, 6.87, 15.387], [4.512, 10.451, 18.143], [2.96, 5.415, 16.731], [7.882, 2.18, 19.863], [7.303, 7.186, 14.275], [4.237, 9.328, 13.546], [8.518, 6.652, 14.011]]}, "run_times": ["melt and quench of 2 cells with the learned potential PET-MAD, 64 runs (164 atoms): 3,859 to 5,714 s each on 4 vCPUs (AMD EPYC, Intel Xeon).", "r²SCAN relaxation, 127 runs (164 atoms): 118 to 786 s each on 16 vCPUs (AMD EPYC, Intel Xeon).", "HSE06 single point, 4 runs (164 atoms): 453 to 815 s each on 16 vCPUs (AMD EPYC, Intel Xeon)."]}